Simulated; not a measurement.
{"film": "amorphous In–Zn oxide (In:Zn = 1:1)", "defect": "one added H", "method": "Plane-wave PAW DFT in VASP 6.6.1, with the potentials In_d, Ga_d_GW, Zn, O and H, at 450 eV, in a periodic amorphous cell of about 72 metal atoms, made self-consistent at the one k-point (¼, ¼, ¼). Each run begins with a rough one in PBEsol, which in a charged cell gives a BRMIX warning, as it starts from neutral atoms. Every run is a single point at a structure that r²SCAN relaxed in our DFT code, in a cell that a learned potential had quenched. A defect's structure is a minimum from a search about one site. It needn't be the lowest there, nor its charge the stable one. The cell has one defect for about 100 O, and a uniform background cancels any charge. Its O are matched to the perfect film's by the least movement, which also names any vacant site, and a distance from the defect is from the nearest of that site and its H. r²SCAN and LAK are meta-GGAs, and HSE06 is a screened hybrid. A shift is a core electron's binding energy, as XPS sees it, less its element's mean in the perfect cell. An initial-state shift has no hole, and is that of the depth of r²SCAN's 1s level, for the metals too. A shift with the hole comes from the cost in total energy of taking an electron from one atom's O 1s, In 3d, Ga 2p or Zn 2p shell and out of the cell, while the valence electrons relax, without spin, and the atoms and the other core electrons are held. That cost less the 1s level's depth is set against its mean over eight O, or two atoms of that metal, drawn at random from the perfect cell, and the difference is added to the initial-state shift. A defect's cell is aligned with the perfect one on the levels of the half of the atoms that lie furthest from the defect. The atoms described are any hydroxyl's O, the nearest metal to any H on metal and, where electrons are trapped, the nearby metal or pair of metals whose spheres gain most s electrons in r²SCAN. Beside an H, those must also match the metals that hold the electrons in our DFT code. If that leaves no O or no metal, the most changed one is added, which is that within 4 Å whose 1s level the defect moves most, up or down. In, Ga and Zn count as bonded to O within 2.65, 2.35 and 2.5 Å, and to H within 2.45, 2.2 and 2.25, and H to O within 1.3.", "film's_making": "The film is modelled by 7 cubic, periodic and stoichiometric cells of 162 atoms, with no surface and no hydrogen of their own. A learned potential cooled each from a melt, at 10 K/ps from 1,900 to 700 K, at no pressure. 5 more of this film's cells were dropped for beginning to crystallise. r²SCAN relaxed the cells to zero pressure, though a cube keeps a shear stress of about 1 GPa, and aged them: it put a vacancy (neutral, and +2) or a proton at each O, or a hydride beside each metal atom, relaxed, undid that and relaxed again, and kept any form that was over 0.04 eV lower with no O–O or metal–metal bond. A wider search can still find lower ones. A sputtered or ALD film isn't made so, and its structure may differ.", "known_errors": "An initial-state shift can have the wrong sign beside a defect: in our first 450 or so defects, r²SCAN's hole added 0.4 to 1.0 eV at a hydroxyl, and took 0.3 to 1.0 eV from a metal with trapped electrons, 0.2 ± 0.1 from a hydride's metal and 0.1 ± 0.2 from an O beside a vacancy. Beside a charged defect that was alone, with no free carriers, the shifts would be roughly 0.2 eV higher for each positive charge and lower for each negative one, which can be 100% of them, and that isn't added. The few drawn atoms leave the zero of the shifts with a hole unsure by about 0.04 eV, or 8% of a shift of 0.5 eV. In five defects' cells, a cutoff of 600 eV or four k-points moved r²SCAN's shifts by at most 0.01 eV, or 2% of their mean size. Between gases, such shifts were within about 5% of those of PySCF with all electrons, though each metal had only two or three gases. No larger cell was tried, and no second code has repeated a film.", "lab_check": "Against hydroxyls' measured O 1s shifts in eight crystalline hydroxides and oxyhydroxides, r²SCAN's were 14% (0.16 eV) off on average, mostly too small, which passes our bar of 25%. LAK's and HSE06's were 12% off. In amorphous InGaZnO₄, ZnGa₂O₄ and ZnAl₂O₄, seven separations of O 1s from a metal's line, less the same in that metal's own oxide, were 92% (0.23 eV) off in r²SCAN, which misses that bar, though the sources themselves scatter by 0.1 to 0.3 eV. The shifts of metal–metal bonds in GaSe and InSe had the right sign and were 33% too small, but are too few for a test. No shift at a vacancy or a hydride was checked.", "series": "XPS shifts: added H atoms in amorphous In–Zn oxide (In:Zn = 1:1)", "cell": {"name": "cell 7, site 151", "atoms_with_no_defect": "In36 Zn36 O90", "side_Å": 12.81, "film's_density_g/cm³": 6.32}, "charge": "−1", "hydrogen_is": "H on metal", "atoms_within_4_Å_of_the_defect_or_described_below,_by_their_numbers_in_this_cell,_xyz_in_Å": "H 162: 0.00 0.00 0.00; Zn 47: -0.10 -1.33 -0.90; In 23: 0.80 -0.16 1.85; O 151: -0.90 1.14 1.89; Zn 46: -2.28 0.32 0.63; Zn 41: 2.38 0.33 -1.17; O 76: 2.45 0.86 0.72; O 159: -0.21 -2.81 0.39; O 150: 1.81 -1.50 -1.64; O 84: -2.26 1.78 -0.65; O 107: -0.85 -1.18 -2.63; Zn 59: -0.24 2.80 1.24; O 101: 2.28 -1.64 1.67; O 137: -2.96 -1.48 0.52; O 105: -0.94 -1.38 2.97; Zn 43: 2.26 -2.57 -0.05; O 104: 0.15 3.48 -0.87; O 90: 1.97 1.44 -2.70; In 13: 0.14 2.56 -2.79; In 31: -1.86 -2.87 1.68; O 143: 1.38 0.79 3.57; Zn 39: -2.47 -0.16 -3.06", "about_this_form": ["This form came from a search for H on metal, which usually isn't the lowest at this charge: in r²SCAN a hydroxyl beside a metal–metal bond is often lower.", "The film doesn't go back once this defect is undone, so its changes include a lasting rearrangement."], "atoms": [{"line": "O 1s of atom 143", "is": "the most changed O within 4 Å", "neighbours_(and_how_many_O_each_metal_has)": "Zn at 1.84 Å (4 O), Zn at 1.86 Å (4 O), In at 2.05 Å (5 O)", "from_the_defect_Å": 3.91, "in_the_perfect_film": "Zn at 1.87 Å (4 O), Zn at 1.92 Å (4 O), In at 2.04 Å (5 O)", "moved_from_there_Å": 0.48, "initial-state_shift_in_r²SCAN_eV": -0.65, "of_which_the_change_from_the_perfect_film_eV": -0.62, "shift_with_the_hole_eV": {"r²SCAN": -0.41, "LAK": -0.42, "HSE06": -0.47}}, {"line": "Zn 2p of atom 47", "is": "the nearest metal to an H on metal", "neighbours": "O at 1.89, 1.97 and 2.06 Å; H at 1.60 Å; nearest metal Zn at 2.80 Å", "from_the_defect_Å": 1.6, "in_the_perfect_film": "O at 1.88, 1.97, 2.03 and 2.10 Å; nearest metal Zn at 2.89 Å", "moved_from_there_Å": 0.21, "initial-state_shift_in_r²SCAN_eV": 0.34, "of_which_the_change_from_the_perfect_film_eV": 0.28, "shift_with_the_hole_eV": {"r²SCAN": -0.13, "LAK": -0.19, "HSE06": -0.17}}], "other_atoms_within_4_Å": {"columns": "the atom (and its neighbours), its distance from the defect in Å, its initial-state shift in r²SCAN, and the change in that from the perfect film, in eV", "rows": ["In 23 (5 O and 1 H, was 5 O) 2.02 -0.20 -0.15", "O 151 (In2Zn2, was InZn3) 2.38 -0.09 -0.43", "Zn 46 (4 O) 2.39 0.01 0.00", "Zn 41 (4 O) 2.67 -0.01 -0.01", "O 76 (In2Zn2) 2.69 -0.20 0.06", "O 159 (InZn2) 2.84 -0.55 -0.18", "O 150 (Zn4) 2.86 -0.15 -0.08", "O 84 (InZn2) 2.95 -0.46 0.04", "O 107 (InZn2) 3.00 -0.45 0.02", "Zn 59 (4 O) 3.08 0.14 -0.01", "O 101 (In2Zn2) 3.26 0.19 -0.13", "O 137 (In2Zn) 3.36 -0.62 0.02", "O 105 (In3Zn) 3.41 0.00 -0.45", "Zn 43 (4 O) 3.42 -0.47 0.03", "O 104 (In2Zn2) 3.58 0.08 -0.05", "O 90 (In2Zn, was In3Zn) 3.64 0.34 -0.14", "In 13 (5 O) 3.79 0.16 0.00", "In 31 (6 O) 3.81 -0.42 -0.04", "Zn 39 (5 O) 3.93 -0.22 0.14"]}, "initial-state_shifts_in_r²SCAN_of_the_cell's_90_O": {"mean_change_from_the_perfect_film_of_the_12_within_4_Å_eV": -0.16, "greatest_eV": {"here": 0.82, "at_the_same_sites_in_the_perfect_film": 0.75}, "number_over_+0.8_eV": {"here": 1, "at_the_same_sites_in_the_perfect_film": 0}}, "rough_addition_to_the_shifts_beside_the_defect_if_it_were_alone,_with_no_background_or_free_carriers,_as_a_point_charge_in_the_film's_calculated_static_permittivity_eV": -0.18, "mean_seconds_for_one_hole_on_16_vCPUs,_with_the_last_two_starting_from_r²SCAN's_orbitals": {"the start in PBEsol": 176, "r²SCAN": 406, "LAK": 423, "HSE06": 1724}, "run_times": ["r²SCAN ground state, with core levels and field gradients, in VASP, 2 runs (162 to 163 atoms): 658 to 746 s each on 16 vCPUs (AMD EPYC).", "single points with a core hole in r²SCAN, then LAK, then HSE06, in VASP, 2 runs (163 atoms): 2,360 to 3,100 s each on 16 vCPUs (Intel Xeon).", "LAK ground state, with core levels and field gradients, in VASP (163 atoms): 602 s on 16 vCPUs (AMD EPYC).", "HSE06 ground state, with core levels and field gradients, in VASP (163 atoms): 2,344 s on 16 vCPUs (Intel Xeon)."]}